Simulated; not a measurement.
{"formula": "C15H10BrClO3S", "space_group": "P-1", "property": "spin–orbit splittings at the band edges", "method": {"name": "r²SCAN with spin–orbit coupling", "program": "dft", "known_error": "In our tests on 11 semiconductors with no atom heavier than tellurium, r²SCAN's split-off energies were typically 5% under the measured ones (in Carrier and Wei, arXiv:cond-mat/0403409), while its gaps are usually too narrow, and its spin splittings have had only one test against measurement (Sakano et al., arXiv:1205.3005)."}, "notes": ["The bands, and so the gap, were made self-consistent with spin–orbit coupling, with no atom moved.", "The crystal has an inversion, which with time reversal keeps every level twofold, so no band's spins are split.", "Coordinates of k are in the reciprocal axes of the conventional cell.", "The remaining notes are on the crystal's structure and ground state.", "In a crystal of molecules, the gap in r²SCAN+rVV10 was typically 35 to 45% narrower than by G₀W₀ in our tests."], "values": {"r²SCAN_gap_without_the_coupling_eV": 3.31, "r²SCAN_gap_with_the_coupling_eV": 3.31, "valence_top_at": "zone-boundary point k = (0, 0.5, 0)", "conduction_bottom_at": "near k = (0.13, 0.08, −0.13)", "valence_spin_splitting_meV": 0, "valence_spin_splitting_coefficient_α_eV_Å": 0, "conduction_spin_splitting_meV": 0, "conduction_spin_splitting_coefficient_α_eV_Å": 0}, "structure": {"cell": {"a": 7.007, "b": 10.287, "c": 10.934, "alpha": 70.04, "beta": 88.68, "gamma": 70.66}, "sites": [["C", "2i", 0.1138, 0.384, 0.2936], ["C", "2i", 0.1168, 0.1606, 0.8685], ["C", "2i", 0.1552, 0.1277, 0.7553], ["C", "2i", 0.1772, 0.4251, 0.3898], ["C", "2i", 0.1763, 0.4226, 0.1686], ["C", "2i", 0.2037, 0.0474, -0.0151], ["C", "2i", 0.2768, 0.9862, 0.7629], ["C", "2i", 0.297, 0.9088, 0.333], ["C", "2i", 0.2981, 0.9226, 0.1947], ["C", "2i", 0.3069, 0.5059, 0.3608], ["C", "2i", 0.3066, 0.5032, 0.1399], ["C", "2i", 0.3271, 0.9055, -0.0063], ["C", "2i", 0.3655, 0.8729, 0.8799], ["C", "2i", 0.3723, 0.5434, 0.2364], ["C", "2i", 0.3874, 0.8269, 0.1314], ["H", "2i", 0.0272, 0.2703, 0.865], ["H", "2i", 0.0935, 0.2121, 0.6606], ["H", "2i", 0.1292, 0.3936, 0.487], ["H", "2i", 0.1269, 0.3892, 0.0947], ["H", "2i", 0.1479, 0.9108, 0.3662], ["H", "2i", 0.3243, 1.0025, 0.3446], ["H", "2i", 0.3576, 0.5374, 0.4357], ["H", "2i", 0.3561, 0.5333, 0.0429], ["H", "2i", 0.4132, 0.807, 0.3934], ["H", "2i", 0.4617, 0.7654, 0.8819], ["O", "2i", 0.1866, 0.0568, 0.1069], ["O", "2i", 0.339, 0.393, 0.8989], ["O", "2i", 0.3594, 0.3788, 0.6748], ["S", "2i", 0.4585, 0.3565, 0.7982], ["Br", "2i", 0.0588, 0.7292, 0.6655], ["Cl", "2i", 0.3228, 0.9517, 0.6178]], "relaxed_in": "r²SCAN+rVV10", "starting_structure": "a measured one from the Crystallography Open Database"}, "ground_state": {"method": "r²SCAN+rVV10", "program": "dft", "energy_above_hull_meV_per_atom": 271, "magnetic_order": "none"}, "notes_on_the_results": {"notes": ["Without the coupling, neither edge is a threefold level that lies clear of the other bands, so no split-off energy is given."]}, "run_times": {"this_property": ["r²SCAN single point, 2 runs (62 atoms): 12 s (16 k-points) and 31 s (72 k-points) on 16 vCPUs (Intel Xeon).", "r²SCAN single point with band energies, 3 runs (62 atoms, 16 k-points): from 10 s (bands at 15 k-points) to 32 s (bands at 37 k-points) on 16 vCPUs, summing to 72 s.", "r²SCAN+SOC single point with band energies (62 atoms, 16 k-points, with a search for the band edges over many further k-points): 25 s on 16 vCPUs (AMD EPYC).", "Together these used 37 vCPU-minutes."]}}